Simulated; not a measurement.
{"material": "amorphous Nb₀.₇Si₀.₃O₁.₄₃N₀.₆₁ on InP", "family": "amorphous insulators on silicon, germanium and other cubic channels", "design": {"channel": "InP", "host": "Nb", "guest": "Si", "share": 0.3, "nitrogen": 0.3}, "what": "one cell of amorphous Nb₀.₇Si₀.₃O₁.₄₃N₀.₆₁", "formula": "Nb24N20O50Si10", "method": "Quenched from the melt with the learned potential PET-MAD, which also gave the vibrations, and relaxed with its cell in r²SCAN (our DFT code). The gap with vibrations is from one snapshot, so its difference from the gap at rest is noisy. A gap is at Γ. It passes over one filled level for every 20 anions, and up to as many empty ones that are spread over fewer than ten atoms. The optical permittivity is from r²SCAN in VASP.", "check_against_measurements": {"summary": "This method failed its check, against internal photoemission from one group on 12 channels and photoemission from seven groups on silicon. Between channels, a change in the insulator's conduction edge over the channel's valence edge was 0.68 eV off (root mean square), where 0.5 was allowed and predicting no change gives 0.70. A change of insulator was 0.69 eV off for electrons, against 0.64, and 0.87 for holes, against 0.92. Without silica, both were about twice as far off as predicting no change. Against internal photoemission, the conduction edges of insulators other than silica lay 0.5 eV too low on silicon, on average, and 0.5 eV too high on germanium. Barriers for holes were 0.7 eV too high on average, and Al₂O₃'s and HfO₂'s on silicon 0.9 to 2.3 eV too high. Nine of the alloy channels weren't compared, SiGe among them. The channel's gap, which the barrier for electrons subtracts, is unchecked, as are the density, the permittivity and the bonds.", "properties": {}}, "caveats": ["By our own rule, a cell is partly crystallised if its cations' strongest Bragg peak is over half a perfect crystal's. Glassy ones have 0.15 to 0.4 of it, and some lie between.", "The hybrid's gaps of these glasses can miss those of real films by about 2 eV either way. Silica's is 9.9 eV against a measured 8.9 (Afanas'ev and Stesmans, 2000)."], "quench_ps": 13.8, "partly_crystallised": false, "gap_ev": {"r2scan": 2.759, "hse06": 3.591, "dielectric_dependent_pbe0": 4.298, "dielectric_dependent_pbe0_with_vibrations": 4.16}, "cations": {"Nb": {"anions_around": 5.083, "median_bond_angstrom": 1.956}, "Si": {"anions_around": 4.0, "median_bond_angstrom": 1.634}}, "largest_force_left_ev_angstrom": 0.037, "structure_from_learned_potential": {"lattice_angstrom": [[12.003, 0.0, 0.0], [0.0, 12.003, 0.0], [0.0, 0.0, 12.003]], "sites_fractional": [["O", 0.7208, 0.291, 0.2091], ["Nb", 0.8275, 0.7347, 0.2035], ["Nb", 0.4905, 0.4343, 0.6089], ["Nb", 0.8073, 0.8415, 0.9107], ["O", 0.5446, 0.9114, 0.069], ["O", 0.1998, 0.673, 0.6903], ["O", 0.0487, 0.4996, 0.3707], ["Nb", 0.5888, 0.0365, 0.9734], ["Nb", 0.475, 0.1984, 0.4004], ["Si", 0.4233, 0.2055, 0.1074], ["O", 0.6444, 0.5092, 0.0846], ["N", 0.0471, 0.8478, 0.6842], ["Nb", 0.8184, 0.2166, 0.9793], ["Si", 0.216, 0.3438, 0.1373], ["O", 0.5531, 0.8972, 0.6427], ["O", 0.1015, 0.7646, 0.9154], ["O", 0.8611, 0.808, 0.3301], ["O", 0.4372, 0.1026, 0.0178], ["Nb", 0.5585, 0.6045, 0.1803], ["O", 0.7194, 0.299, 0.7168], ["Si", 0.6922, 0.1747, 0.7566], ["Nb", 0.2135, 0.3176, 0.3958], ["O", 0.7956, 0.0955, 0.3245], ["O", 0.4289, 0.6164, 0.2899], ["N", 0.1922, 0.9846, 0.8486], ["O", 0.4659, 0.8729, 0.8485], ["O", 0.4631, 0.2974, 0.5433], ["O", 0.2927, 0.2341, 0.1198], ["O", 0.9609, 0.9751, 0.238], ["Nb", 0.5008, 0.7895, 0.9849], ["N", 0.8776, 0.2308, 0.4979], ["O", 0.9044, 0.124, 0.0796], ["Si", 0.7528, 0.4245, 0.6868], ["N", 0.3177, 0.2028, 0.3975], ["O", 0.477, 0.3591, 0.7689], ["N", 0.9722, 0.6495, 0.1624], ["N", 0.0929, 0.2938, 0.5129], ["Nb", 0.4524, 0.2473, 0.8661], ["O", 0.6399, 0.4765, 0.6346], ["O", 0.6371, 0.2665, 0.4176], ["N", 0.4845, 0.3083, 0.0257], ["O", 0.8617, 0.4372, 0.6067], ["Nb", 0.8844, 0.9705, 0.3755], ["O", 0.1381, 0.3593, 0.0287], ["O", 0.309, 0.6564, 0.499], ["N", 0.5739, 0.152, 0.8351], ["Nb", 0.948, 0.3651, 0.4907], ["O", 0.8759, 0.3773, 0.3433], ["O", 0.8097, 0.5778, 0.2773], ["Nb", 0.6261, 0.996, 0.546], ["O", 0.1923, 0.6216, 0.0409], ["N", 0.5218, 0.439, 0.2494], ["Si", 0.4309, 0.4937, 0.3525], ["N", 0.9308, 0.941, 0.9033], ["O", 0.324, 0.8272, 0.018], ["N", 0.0824, 0.6954, 0.4984], ["O", 0.7805, 0.4968, 0.7974], ["N", 0.002, 0.0178, 0.4606], ["N", 0.4495, 0.6586, 0.0794], ["Nb", 0.0267, 0.1319, 0.5659], ["N", 0.2094, 0.6799, 0.2678], ["N", 0.8843, 0.6957, 0.9492], ["O", 0.3252, 0.1707, 0.8035], ["O", 0.5017, 0.5039, 0.4674], ["O", 0.3807, 0.5367, 0.6631], ["Nb", 0.7716, 0.2464, 0.3537], ["Nb", 0.2939, 0.6177, 0.154], ["Nb", 0.9462, 0.9734, 0.0802], ["Si", 0.0121, 0.3984, 0.9981], ["N", 0.007, 0.5172, 0.9216], ["O", 0.9504, 0.4166, 0.1206], ["Nb", 0.6031, 0.3646, 0.1283], ["Si", 0.3208, 0.6559, 0.6327], ["O", 0.7929, 0.1461, 0.8431], ["Nb", 0.1795, 0.6167, 0.41], ["O", 0.686, 0.1149, 0.0514], ["Nb", 0.1921, 0.8797, 0.9666], ["O", 0.664, 0.7183, 0.204], ["N", 0.298, 0.4517, 0.3899], ["O", 0.1454, 0.3184, 0.2495], ["Nb", 0.9448, 0.5121, 0.2478], ["O", 0.6361, 0.7394, 0.9488], ["O", 0.7471, 0.937, 0.4732], ["Nb", 0.0325, 0.6463, 0.0046], ["N", 0.5195, 0.0588, 0.4498], ["O", 0.6838, 0.9477, 0.8878], ["O", 0.1031, 0.9416, 0.0795], ["O", 0.9882, 0.6333, 0.7008], ["O", 0.3979, 0.7563, 0.6785], ["O", 0.9477, 0.298, 0.9358], ["Si", 0.0799, 0.7158, 0.6375], ["O", 0.4882, 0.1996, 0.2273], ["O", 0.3576, 0.9819, 0.6919], ["O", 0.7971, 0.7536, 0.7697], ["Nb", 0.8754, 0.6224, 0.8071], ["Si", 0.2614, 0.0614, 0.7483], ["Nb", 0.0356, 0.9741, 0.76], ["N", 0.8308, 0.8563, 0.0871], ["N", 0.1494, 0.0849, 0.6625], ["O", 0.7185, 0.3261, 0.9955], ["O", 0.6858, 0.1005, 0.6453], ["O", 0.2896, 0.4574, 0.1549], ["O", 0.9333, 0.0754, 0.6793], ["Si", 0.4399, 0.8772, 0.7157]]}, "structure_after_r2scan": {"lattice_angstrom": [[11.875, -0.011, 0.193], [-0.011, 12.304, 0.258], [0.193, 0.258, 11.807]], "sites_fractional": [["O", 0.7427, 0.2808, 0.1753], ["Nb", 0.8135, 0.7483, 0.2176], ["Nb", 0.4913, 0.4396, 0.6058], ["Nb", 0.8009, 0.836, 0.9081], ["O", 0.5202, 0.9053, 0.0616], ["O", 0.2039, 0.6789, 0.6829], ["O", 0.0389, 0.5048, 0.3931], ["Nb", 0.5844, 0.0353, 0.9852], ["Nb", 0.4803, 0.208, 0.4068], ["Si", 0.4169, 0.2087, 0.1109], ["O", 0.6517, 0.4956, 0.0825], ["N", 0.0484, 0.8471, 0.6803], ["Nb", 0.8013, 0.2226, 0.011], ["Si", 0.2163, 0.3546, 0.1326], ["O", 0.5693, 0.8968, 0.6561], ["O", 0.0906, 0.762, 0.9361], ["O", 0.8291, 0.8176, 0.3469], ["O", 0.4303, 0.1061, 0.0271], ["Nb", 0.5602, 0.5914, 0.1706], ["O", 0.723, 0.3027, 0.7278], ["Si", 0.7027, 0.1796, 0.7752], ["Nb", 0.2135, 0.3185, 0.3939], ["O", 0.8198, 0.0999, 0.3074], ["O", 0.4228, 0.6098, 0.2739], ["N", 0.198, 0.9653, 0.8429], ["O", 0.4395, 0.834, 0.8391], ["O", 0.4729, 0.3052, 0.5374], ["O", 0.286, 0.2407, 0.1254], ["O", 0.9678, 0.9447, 0.2366], ["Nb", 0.4975, 0.7796, 0.9802], ["N", 0.8671, 0.2319, 0.4884], ["O", 0.9035, 0.105, 0.0777], ["Si", 0.754, 0.4252, 0.6887], ["N", 0.3204, 0.2088, 0.3934], ["O", 0.4673, 0.3515, 0.7607], ["N", 0.9656, 0.6756, 0.1827], ["N", 0.0895, 0.2889, 0.5134], ["Nb", 0.4479, 0.2415, 0.8669], ["O", 0.6415, 0.4733, 0.6299], ["O", 0.6448, 0.2696, 0.3884], ["N", 0.4778, 0.3089, 0.0218], ["O", 0.8645, 0.4321, 0.604], ["Nb", 0.8936, 0.9748, 0.3733], ["O", 0.1384, 0.366, 0.0217], ["O", 0.3114, 0.6492, 0.4864], ["N", 0.5755, 0.1531, 0.8466], ["Nb", 0.9459, 0.3605, 0.4844], ["O", 0.8854, 0.3764, 0.3266], ["O", 0.8034, 0.5836, 0.3012], ["Nb", 0.6377, 0.01, 0.5654], ["O", 0.1761, 0.6048, 0.0364], ["N", 0.52, 0.4339, 0.2486], ["Si", 0.4256, 0.4924, 0.3467], ["N", 0.9314, 0.9329, 0.9012], ["O", 0.3119, 0.7872, 0.0414], ["N", 0.0873, 0.7059, 0.4901], ["O", 0.7774, 0.5036, 0.7925], ["N", 0.0127, 0.0282, 0.4515], ["N", 0.4594, 0.6385, 0.0583], ["Nb", 0.0414, 0.1277, 0.5653], ["N", 0.2034, 0.6687, 0.2567], ["N", 0.8779, 0.6928, 0.9587], ["O", 0.3275, 0.1556, 0.8064], ["O", 0.4977, 0.509, 0.4605], ["O", 0.3886, 0.5473, 0.6641], ["Nb", 0.7871, 0.2447, 0.3408], ["Nb", 0.2912, 0.6237, 0.1339], ["Nb", 0.9451, 0.9635, 0.0751], ["Si", 0.0127, 0.4126, 0.9995], ["N", 0.9961, 0.5211, 0.9082], ["O", 0.977, 0.4752, 0.118], ["Nb", 0.5988, 0.3545, 0.1248], ["Si", 0.3258, 0.6598, 0.6202], ["O", 0.7996, 0.1557, 0.8672], ["Nb", 0.1769, 0.6162, 0.4073], ["O", 0.6763, 0.1051, 0.0728], ["Nb", 0.1935, 0.8642, 0.9716], ["O", 0.6557, 0.7074, 0.2012], ["N", 0.2926, 0.4518, 0.3929], ["O", 0.141, 0.3328, 0.2499], ["Nb", 0.9429, 0.537, 0.266], ["O", 0.6414, 0.7483, 0.9477], ["O", 0.7591, 0.9622, 0.4849], ["Nb", 0.014, 0.6357, 0.0214], ["N", 0.5297, 0.0766, 0.4713], ["O", 0.6814, 0.9527, 0.8949], ["O", 0.11, 0.943, 0.0726], ["O", 0.9875, 0.6377, 0.6932], ["O", 0.4024, 0.7656, 0.6388], ["O", 0.9301, 0.312, 0.984], ["Si", 0.0824, 0.7221, 0.6316], ["O", 0.4934, 0.2087, 0.2239], ["O", 0.3708, 0.9801, 0.6879], ["O", 0.8055, 0.7544, 0.7735], ["Nb", 0.8829, 0.6157, 0.8125], ["Si", 0.2697, 0.051, 0.7469], ["Nb", 0.0395, 0.9648, 0.7617], ["N", 0.8186, 0.8572, 0.0902], ["N", 0.1625, 0.0798, 0.6566], ["O", 0.6929, 0.3198, 0.975], ["O", 0.7002, 0.1059, 0.6654], ["O", 0.2943, 0.4615, 0.1439], ["O", 0.9426, 0.0717, 0.6812], ["Si", 0.4422, 0.8689, 0.7046]]}, "run_times": ["r²SCAN and HSE06 on the channel's crystal in our DFT code (8 atoms): 28 s on 16 vCPUs (AMD EPYC).", "melt, quench and vibrations of the glass with PET-MAD, 6 runs (104 atoms): 1,892 to 3,090 s each on 4 vCPUs (AMD EPYC).", "r²SCAN relaxation of the glass in our DFT code, 6 runs (104 atoms): 329 to 1,751 s each on 16 vCPUs (AMD EPYC, Intel Xeon).", "levels of the glass in our DFT code, once with HSE06 and twice with dielectric-dependent PBE0, 6 runs (104 atoms): 271 to 624 s each on 16 vCPUs (Intel Xeon).", "melt and quench of the insulator on the channel with PET-MAD, 10 runs (251 atoms): 1,198 to 1,576 s each on 16 vCPUs (AMD EPYC).", "r²SCAN relaxation of the stack in our DFT code, 10 runs (251 atoms): 214 to 502 s each on 16 vCPUs (AMD EPYC, Intel Xeon)."]}